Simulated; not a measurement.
{"formula": "Ca2AgAl6", "space_group": "C2/m", "property": "plasma frequency and Fermi velocity", "method": {"name": "r²SCAN", "program": "The DFT code and BoltzTraP2 26.3.1", "known_error": "In our tests on 28 metals, its plasma frequencies missed the measured ones by 13% in the median and were mostly too high, most of all in the magnets Fe and FeSn, at 1.7 and 2.6 times the measured."}, "notes": ["BoltzTraP2 interpolated the bands from 826 irreducible k-points. The sums over the Fermi surface are at 300 K, without spin–orbit coupling. The plasma frequency is Drude's, unscreened. All electrons are taken to have one mean free path λ, which isn't calculated. Correlations that make electrons heavier are left out."], "values": {"plasma_frequency_eV": 4.63, "rms_fermi_velocity_1e5_m_per_s": 6.95, "resistivity_times_mean_free_path_1e-16_ohm_m2": 17.0, "lowest_plasma_frequency_eV": 4.19, "highest_plasma_frequency_eV": 5.13, "resistivity_times_mean_free_path_along_best_axis_1e-16_ohm_m2": 14.9, "resistivity_times_mean_free_path_along_worst_axis_1e-16_ohm_m2": 19.5}, "structure": {"cell": {"a": 10.024, "b": 5.884, "c": 6.357, "beta": 103.92}, "sites": [["Ca", "4i", 0.3509, 0, 0.1334], ["Ag", "2a", 0, 0, 0], ["Al", "4i", 0.1188, 0, 0.6761], ["Al", "8j", 0.1338, 0.2687, 0.3421]], "relaxed_in": "r²SCAN", "starting_structure": "a calculated one from the Alexandria database"}, "ground_state": {"method": "r²SCAN", "program": "dft", "energy_above_hull_meV_per_atom": 60, "magnetic_order": "none"}, "notes_on_the_results": {"notes": ["The plasma frequency is 5.13 eV at 2° from the normal to the bc plane, 4.51 along b and 4.19 at 2° from c, with a root mean square of 4.63. On their own k-mesh, these sums have 0.34 states per eV and atom at the Fermi level.", "The resistivity times λ is 14.9 × 10⁻¹⁶ Ω m² at 6° from the normal to the bc plane, 17.4 along b and 19.5 at 6° from c, with a harmonic mean of 17.0."]}, "run_times": {"this_property": ["r²SCAN single point with band energies, 5 runs (9 atoms, 240 k-points): from 8 s (bands at 114 k-points) to 16 s (bands at 826 k-points) on 16 vCPUs (AMD EPYC), summing to 58 s.", "BoltzTraP2, band interpolation and Boltzmann transport, 3 runs (9 atoms, 5 bands): from 6 s (114 irreducible k-points) to 8 s (826 irreducible k-points) on 4 vCPUs (AMD EPYC), summing to 22 s.", "Together these used 17 vCPU-minutes."]}}